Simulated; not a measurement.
{"formula": "Ni3Zn2As", "space_group": "R-3m", "property": "relaxed structure and formation energy", "method": {"name": "r²SCAN", "program": "dft", "known_error": "On alloys and other crystals with few anions or none in our tests, it missed measured formation enthalpies by 0.05 eV per atom and volumes by 1.5% on average. Its competing phases and elements may have used any of our builds. Put on one zero, their energies agreed within 0.13 meV per atom in nine of ten, but about one magnetic run in fifty ended in another state."}, "notes": ["A learned potential took the relaxation's first steps, and DFT finished it. No distortion of lower symmetry was looked for, except any that an order of spins or orbitals brings, so the crystal may be unstable against one.", "The hull is built from a list of measured and predicted phases of these elements, in the same method. Most of those were relaxed by a learned potential and then loosely by DFT, which in a few left the potential's cell as it was.", "In our tests the cohesive energies of 22 transition metals missed by 0.4 eV per atom on average, and a compound carries its elements' errors in proportion.", "The states at the Fermi level are averaged over about 0.1 eV.", "Our list of phases has no other structure of this formula, so none was compared."], "structure": {"cell": {"a": 4.951, "c": 10.648}, "sites": [["Ni", "9d", 0.5, 0, 0.5], ["Zn", "6c", 0, 0, 0.3786], ["As", "3a", 0, 0, 0]], "relaxed_in": "r²SCAN", "before_relaxation": {"source": "a calculated one from the Alexandria database", "space_group": "R-3m", "cell": {"a": 5.009, "c": 10.819}, "sites": [["Ni", "9d", 0.5, 0, 0.5], ["Zn", "6c", 0, 0, 0.3784], ["As", "3a", 0, 0, 0]]}}, "values": {"formation_energy_eV_per_atom": -0.163, "energy_above_hull_meV_per_atom": 108, "cohesive_energy_eV_per_atom": 3.46, "band_gap_eV": 0.0, "states_at_fermi_level_per_eV_per_atom": 0.6, "unenhanced_sommerfeld_coefficient_mJ_per_K2_per_mol_of_atoms": 1.42, "density_g_per_cm3": 8.41, "volume_Å3_per_atom": 12.56, "magnetic_order": "none", "dimensions_of_bonding": 3, "is_polar": false, "nearest_neighbours_Å": {"Ni–As": 2.28, "Zn–Zn": 2.59}, "neighbours": {"Ni": "2 As at 2.28 Å, 4 Ni at 2.48 Å and 6 Zn (2 at 2.67 and 4 at 2.79 Å)", "Zn": "4 Zn (1 at 2.59 and 3 at 3.02 Å), 9 Ni (3 at 2.67 and 6 at 2.79 Å) and 3 As at 2.90 Å", "As": "6 Ni at 2.28 Å and 6 Zn at 2.90 Å"}, "lowest_mixture_of_other_formulas": [{"formula": "NiZn", "space_group": "P4/mmm", "share_of_atoms": 0.601, "formation_energy_eV_per_atom": -0.254, "structure_is_from": "the Materials Project"}, {"formula": "Ni11As8", "space_group": "P4_12_12", "share_of_atoms": 0.344, "formation_energy_eV_per_atom": -0.309, "structure_is_from": "the Materials Project"}, {"formula": "Zn3As2", "space_group": "I4_1/acd", "share_of_atoms": 0.054, "formation_energy_eV_per_atom": -0.221, "structure_is_from": "the Materials Project"}], "energy_above_that_mixture_meV_per_atom": 108}, "notes_on_the_results": {"notes": ["Through its 3 As, Zn shares edges with 3 Zn, and corners with 9 Zn (Zn–As–Zn 117 to 180°). That count leaves out Ni.", "The formation energy is relative to ferromagnetic fcc Ni, hcp Zn and black As (not its usual form).", "No lower state came from starting with parallel or opposed spins."]}, "run_times": {"relaxation_and_ground_state": ["The learned potential PET-OMat, first guess at the structure, which DFT may not use (6 atoms): 10 s on 4 vCPUs (Intel Xeon).", "r²SCAN single point, 9 runs: from 5 s (6 atoms, 484 k-points, light settings) to 16 s (6 atoms, 484 k-points, spin-polarised, light settings) on 4 vCPUs (AMD EPYC), summing to 77 s.", "r²SCAN single point, 3 runs (12 atoms, spin-polarised, light settings): from 8 s (256 k-points) to 12 s (242 k-points) on 16 vCPUs, summing to 29 s.", "r²SCAN relaxation (6 atoms, 8×8×8 k-mesh, 6 steps): 11 s on 4 vCPUs (AMD EPYC).", "r²SCAN relaxation (6 atoms, 11×11×11 k-mesh, 5 steps): 6 s on 16 vCPUs (AMD EPYC).", "r²SCAN single point with band energies (6 atoms, 676 k-points, bands at 360 k-points): 16 s on 4 vCPUs (AMD EPYC).", "Together these used 17 vCPU-minutes."]}}